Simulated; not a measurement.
{"formula": "Rb2BeGeCl6", "space_group": "R3m", "property": "orbital make-up of the electronic states", "method": {"name": "r²SCAN+rVV10, with Löwdin's projections of the states", "program": "our DFT code", "known_error": "In our tests on 61 crystals, our DFT code and VASP agreed within 0.05 eV on a centre and 1 point on a share nine times in ten, but another choice of orbitals often changes a share by 10 to 60% of itself, and typically moves a centre by 0.1 eV, or by 0.3 for an early metal's d and 0.7 for a metal's p."}, "notes": ["Our DFT code projects the states on free atoms' orbitals, made orthogonal by Löwdin's method, and our own script averages over energy, so counts and shares are approximate.", "A shell's centre is the mean energy of the middle 80% of its filled states, over all its element's atoms, and its marks are the means around their 10% and 90% points. Its count includes its share of the bonds, so a formally empty shell has one too.", "Energies are from the valence-band top, and states are counted down to −17 eV. A shell may have gaps between its marks, so its centre is a mean and needn't be a level. Weight in a distant band can pull a mark far out, and the centre too.", "The shares of the highest filled and the lowest empty state are means over any states that are degenerate with them. Those within 0.3 eV can differ, since a flatter band nearby can outweigh that state.", "The rest of the states lies in shells that aren't named, such as most elements' outer s, or in no orbital, as between the atoms. At the lowest empty state it is so large that the named shells are a poor description. Most metals' empty p shells aren't projected on, so their neighbours' counts and shares take in part of that weight.", "These states are calculated without spin–orbit coupling, which would split Rb 4p.", "The remaining notes are on the crystal's structure and ground state.", "The gap of a halide in r²SCAN+rVV10 is typically 25 to 35% too narrow, by our tests."], "structure": {"cell": {"a": 7.07, "c": 19.747}, "sites": [["Rb", "3a", 0, 0, 0], ["Rb", "3a", 0, 0, 0.4952], ["Be", "3a", 0, 0, 0.7039], ["Ge", "3a", 0, 0, 0.2436], ["Cl", "9b", 0.1689, 0.8311, 0.8494], ["Cl", "9b", 0.1775, 0.8225, 0.3604]], "relaxed_in": "r²SCAN+rVV10", "starting_structure": "a calculated one from the Alexandria database"}, "values": {"filled_shells": {"Rb 4p": {"electrons_per_atom": 6.0, "centre_eV": -10.1, "lower_mark_eV": -10.2, "upper_mark_eV": -10.0}, "Ge 4s": {"electrons_per_atom": 1.8, "centre_eV": -5.23, "lower_mark_eV": -10.9, "upper_mark_eV": -0.1}, "Ge 4p": {"electrons_per_atom": 1.7, "centre_eV": null, "lower_mark_eV": null, "upper_mark_eV": -0.3}, "Cl 3p": {"electrons_per_atom": 5.5, "centre_eV": -2.72, "lower_mark_eV": -4.5, "upper_mark_eV": -1.6}}, "shares_within_0.3_eV_of_the_valence_band_top_percent": {"Cl 3p": 53, "Ge 4s": 29, "Ge 4p": 14, "the rest": 4}, "shares_within_0.3_eV_of_the_conduction_band_bottom_percent": {"Ge 4p": 48, "Cl 3p": 12, "Ge 4s": 1, "the rest": 39}, "shares_of_the_highest_filled_state_percent": {"Cl 3p": 54, "Ge 4s": 29, "Ge 4p": 14, "the rest": 3}, "shares_of_the_lowest_empty_state_percent": {"Ge 4p": 44, "Cl 3p": 12, "Ge 4s": 3, "the rest": 41}}, "ground_state": {"method": "r²SCAN+rVV10", "program": "our DFT code", "energy_above_hull_meV_per_atom": 55, "magnetic_order": "none"}, "notes_on_the_results": {"notes": ["Part of Ge 4p lies far down, among the s bands, which pull its lower mark down to −14.8 eV, and can pull its centre too, which comes out at −4.79 eV, so neither is given as a value.", "The highest energy at which Rb 4p holds most of the states is −9.98 eV, and the next band begins 2.45 eV above that.", "The remaining notes are on the crystal's structure and ground state.", "The crystal's relaxation began in space group R3 with 10 atoms in the primitive cell, and ended within 0.03 Å of the higher symmetry of space group R3m."]}, "run_times": {"this_property": ["Our DFT code, r²SCAN+rVV10 single point with density of states (10 atoms, 5×5×5 k-mesh, 10×10×10 k-mesh for the density of states): 97 s on 16 vCPUs (Intel Xeon)."]}}